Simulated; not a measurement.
{"formula": "IrF3", "space_group": "Fd-3m", "property": "lattice thermal conductivity", "of": {"temperature_K": 300}, "method": {"name": "the phonons' Boltzmann equation with three-phonon, four-phonon and isotope scattering, and wave-like tunnelling between branches, on forces from r²SCAN", "program": "The DFT code, phono3py 4.13 and FourPhonon 1.3, with our own scripts for the force constants", "known_error": "In our test of r²SCAN near 300 K on 44 crystals that are bonded in three dimensions, it lay typically 13% above single crystals' measured values and 50% above polycrystals', and one in ten was off by a factor of 2."}, "notes": ["The conductivity is a mean over directions, for the perfect lattice as it is at 0 K, whether or not that survives to this temperature.", "The force constants were fitted to the forces in 40 randomly displaced supercells, with Born charges found by perturbation theory with r²SCAN.", "The strongest bonds set the cubic forces' share, which says little of a loosely held atom.", "The carriers' medians are weighted by the heat that each mode carries, and that of the free path needn't be the product of the other two. These medians follow whichever modes still carry the heat, so more scattering can raise them.", "Branches are counted from the lowest at each wavevector.", "The phonons' mesh has 343 wavevectors, and a listed mode's share of the heat is that of all its equivalent wavevectors together. The modes nearest Γ also stand for the longer waves that the mesh misses, so their shares, and those of the lowest frequencies, depend on the mesh. The four-phonon rates are sampled at random, so the lifetime and share of a mode that is scattered mostly that way can be far off.", "Tunnelling between branches is in the conductivity, and is left out of the shares of the heat and of the medians.", "Wavevectors q are in the reciprocal axes of the conventional cell.", "The values leave out spin–orbit coupling.", "The remaining notes are on the crystal's structure and ground state.", "In our tests on compounds of Rh, Ir, Pd, Pt or Au with oxygen or a halogen, the gap in r²SCAN was typically 30 to 50% narrower than HSE06's, which may itself be too wide.", "With spin–orbit coupling a gap in r²SCAN is usually too narrow, so it needn't be nearer the real one than the gap without."], "values": {"conductivity_W_per_m_K": 3.3, "isotopically_pure_conductivity_W_per_m_K": 3.3, "conductivity_in_100_nm_grains_W_per_m_K": 2.6, "frequency_below_which_heat_is_carried_in_100_nm_grains_cm-1": {"50%": 64, "90%": 212}, "percent_of_heat_by_the_lowest_three_branches_in_100_nm_grains": 47, "lattice_thermal_diffusivity_mm2_per_s": 1.7, "isochoric_heat_capacity_MJ_per_m3_K": 1.93, "heat_carriers": {"median_free_path_nm": 19, "median_speed_km_per_s": 2.0, "median_lifetime_ps": 9.4, "percent_of_heat_capacity_that_carries_half_the_heat": 1.7}, "frequency_below_which_heat_is_carried_cm-1": {"50%": 45, "90%": 185}, "percent_of_heat_by_frequency_cm-1": {"0 to 50": 52, "50 to 100": 23, "100 to 150": 11, "150 to 200": 5, "200 to 250": 3, "250 to 300": 0, "300 to 350": 0, "over 350": 5}, "percent_of_heat_by_branch": {"1": 20, "2": 17, "3": 20, "4": 3, "5": 8, "6": 4, "7 to 48": 28}, "modes_that_carry_the_most_heat": [{"branch": 3, "at": "q = (1/7, 1/7, 1/7)", "equivalent_wavevectors": 8, "frequency_cm-1": 28, "speed_km_per_s": 3.4, "lifetime_ps": 27, "percent_of_heat": 7.1}, {"branch": 1, "at": "q = (1/7, 1/7, 1/7)", "equivalent_wavevectors": 8, "frequency_cm-1": 16, "speed_km_per_s": 2.0, "lifetime_ps": 55, "percent_of_heat": 5.2}, {"branch": 2, "at": "q = (1/7, 1/7, 1/7)", "equivalent_wavevectors": 8, "frequency_cm-1": 16, "speed_km_per_s": 2.0, "lifetime_ps": 55, "percent_of_heat": 5.2}, {"branch": 3, "at": "q = (2/7, 0, 0)", "equivalent_wavevectors": 6, "frequency_cm-1": 31, "speed_km_per_s": 3.3, "lifetime_ps": 26, "percent_of_heat": 4.7}, {"branch": 3, "at": "q = (3/7, 1/7, 1/7)", "equivalent_wavevectors": 24, "frequency_cm-1": 51, "speed_km_per_s": 2.8, "lifetime_ps": 9.8, "percent_of_heat": 3.8}, {"branch": 1, "at": "q = (3/7, 1/7, 1/7)", "equivalent_wavevectors": 24, "frequency_cm-1": 30, "speed_km_per_s": 1.9, "lifetime_ps": 18, "percent_of_heat": 3.1}, {"branch": 1, "at": "q = (3/7, 3/7, 1/7)", "equivalent_wavevectors": 24, "frequency_cm-1": 40, "speed_km_per_s": 2.0, "lifetime_ps": 16, "percent_of_heat": 2.8}, {"branch": 2, "at": "q = (3/7, 1/7, 1/7)", "equivalent_wavevectors": 24, "frequency_cm-1": 32, "speed_km_per_s": 2.0, "lifetime_ps": 13, "percent_of_heat": 2.6}], "heat_capacity_weighted_anharmonic_linewidth_percent_of_frequency": 3.1, "cubic_forces_at_classical_thermal_displacements_percent_of_harmonic": 17, "four_phonon_percent_of_heat_carrying_phonons_scattering": 25, "tunnelling_percent_of_conductivity": 15}, "structure": {"origin_choice": 2, "cell": {"a": 10.303}, "sites": [["Ir", "16c", 0, 0, 0], ["F", "48f", 0.3316, 0.125, 0.125]], "relaxed_in": "r²SCAN", "starting_structure": "a calculated one from the Open Quantum Materials Database"}, "ground_state": {"method": "r²SCAN", "program": "dft", "energy_above_hull_meV_per_atom": 26, "magnetic_order": "none"}, "notes_on_the_results": {"notes": ["The conductivity would be 39% higher without four-phonon scattering, and unchanged in the relaxation-time approximation.", "Our own correction for the longest sound waves, which phono3py's mesh samples poorly, gives 11% of the conductivity.", "The grains' walls are taken to scatter every phonon. The conductivity in grains includes 0.51 W/(m K) of tunnelling, which was calculated again with the walls' scattering added to the modes' widths.", "Tunnelling isn't calculated again for the mean values without four-phonon scattering and with one isotope of each element, but is held at 0.51 W/(m K).", "By the fitted force constants, the lowest optical mode at Γ is 76 cm⁻¹, with 100% of its kinetic energy on F; and the lowest mode of the waves that double the cell, at X, is 40 cm⁻¹, with 54% of its kinetic energy on Ir and 46% on F. A mode can be low because its atoms are heavy, so these shares needn't show which atom is held most loosely.", "A separate calculation of its harmonic spectrum, by frozen waves, found no imaginary mode at its own wavevectors.", "The remaining notes are on the crystal's structure and ground state.", "The crystal lies 26 meV per atom above another structure of this formula, a measured one (COD 2310601) in space group R-3c."]}, "run_times": {"this_property": ["Drawing of randomly displaced supercells: 1 s on 4 vCPUs (Intel Xeon).", "r²SCAN single point, 44 runs: from 5 s (48 atoms, 9 k-points) to 39 s (48 atoms, 12 k-points) on 16 vCPUs, summing to 12 min.", "r²SCAN DFPT permittivity and Born charges with their ground state (16 atoms, 4×4×4 k-mesh, further k-points of its own for the field's response): 18 s on 16 vCPUs (Intel Xeon).", "phono3py and FourPhonon, phonon Boltzmann transport with three-phonon scattering and randomly sampled four-phonon processes, after a fit of force constants to given forces (16 atoms, 343 three-phonon q-points): 60 s on 16 vCPUs (AMD EPYC).", "Together these used 3.5 vCPU-hours."]}}